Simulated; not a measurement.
{"formula": "Cs4AuHCl2", "space_group": "P2/m", "property": "orbital make-up of the electronic states", "method": {"name": "r²SCAN+rVV10, with Löwdin's projections of the states", "program": "our DFT code", "known_error": "In our tests on 61 crystals, our DFT code and VASP agreed within 0.05 eV on a centre and 1 point on a share nine times in ten, but another choice of orbitals often changes a share by 10 to 60% of itself, and typically moves a centre by 0.1 eV, or by 0.3 for an early metal's d and 0.7 for a metal's p."}, "notes": ["Our DFT code projects the states on free atoms' orbitals, made orthogonal by Löwdin's method, and our own script averages over energy, so counts and shares are approximate.", "A shell's centre is the mean energy of the middle 80% of its filled states, over all its element's atoms, and its marks are the means around their 10% and 90% points. Its count includes its share of the bonds, so a formally empty shell has one too.", "Energies are from the valence-band top, and states are counted down to −12 eV, or −17 for Cs 5p and Cl 3p. A shell may have gaps between its marks, so its centre is a mean and needn't be a level. Weight in a distant band can pull a mark far out, and the centre too.", "The shares of the highest filled and the lowest empty state are means over any states that are degenerate with them. Those within 0.3 eV can differ, since a flatter band nearby can outweigh that state.", "The empty d shell of Cs isn't projected on, so the other atoms' shares take in part of that weight.", "These states are calculated without spin–orbit coupling, which would split Au 5d and Cs 5p.", "The remaining notes are on the crystal's structure and ground state.", "In our tests on compounds of Rh, Ir, Pd, Pt or Au with oxygen or a halogen, the gap in r²SCAN+rVV10 was typically 30 to 50% narrower than HSE06's, which may itself be too wide."], "caution": "Some of these results are doubtful; see the notes after them.", "structure": {"cell": {"a": 8.451, "b": 4.844, "c": 8.431, "beta": 109.24}, "sites": [["Cs", "2m", 0.2417, 0, 0.7354], ["Cs", "2n", 0.2504, 0.5, 0.2636], ["Au", "1a", 0, 0, 0], ["H", "1f", 0, 0.5, 0.5], ["Cl", "1e", 0.5, 0.5, 0], ["Cl", "1g", 0.5, 0, 0.5]], "relaxed_in": "r²SCAN+rVV10", "starting_structure": "a calculated one from the Alexandria database"}, "values": {"filled_shells": {"Cs 5p": {"electrons_per_atom": 6.0, "centre_eV": -8.11, "lower_mark_eV": -8.3, "upper_mark_eV": -8.0}, "Au 5d": {"electrons_per_atom": 10.0, "centre_eV": -2.07, "lower_mark_eV": -2.2, "upper_mark_eV": -2.0}, "H 1s": {"electrons_per_atom": 1.6, "centre_eV": -0.08, "lower_mark_eV": -0.2, "upper_mark_eV": 0.0}, "Cl 3p": {"electrons_per_atom": 5.8, "centre_eV": -2.55, "lower_mark_eV": -2.8, "upper_mark_eV": -2.3}}, "shares_within_0.3_eV_of_the_valence_band_top_percent": {"H 1s": 79, "Cl 3p": 1, "the rest": 20}, "shares_within_0.3_eV_of_the_conduction_band_bottom_percent": {"Cl 3p": 2, "H 1s": 1, "the rest": 98}, "shares_of_the_highest_filled_state_percent": {"H 1s": 86, "Cl 3p": 1, "the rest": 13}, "shares_of_the_lowest_empty_state_percent": {"the rest": 100}}, "ground_state": {"method": "r²SCAN+rVV10", "program": "our DFT code", "energy_above_hull_meV_per_atom": 68, "magnetic_order": "none"}, "notes_on_the_results": {"notes": ["The highest energy at which Cs 5p holds most of the states is −7.89 eV, and the next band begins 4.95 eV above that.", "The rest of the states lies in shells that aren't named, such as most elements' outer s, or in no orbital, as between the atoms. At the conduction-band bottom it is so large that the named shells are a poor description. Most metals' empty p shells aren't projected on, so their neighbours' counts and shares take in part of that weight."]}, "run_times": {"this_property": ["Our DFT code, r²SCAN+rVV10 single point with density of states (8 atoms, 80 k-points, 588-point k-mesh for the density of states): 37 s on 16 vCPUs (Intel Xeon)."]}}